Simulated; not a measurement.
{"formula": "Ca2LaZn2Si2", "space_group": "R-3m", "property": "orbital make-up of the electronic states", "method": {"name": "r²SCAN+rVV10, with Löwdin's projections of the states", "program": "our DFT code", "known_error": "In our tests on 61 crystals, our DFT code and VASP agreed within 0.05 eV on a centre and 1 point on a share nine times in ten, but another choice of orbitals often changes a share by 10 to 60% of itself, and typically moves a centre by 0.1 eV, or by 0.3 for an early metal's d and 0.7 for a metal's p."}, "notes": ["Our DFT code projects the states on free atoms' orbitals, made orthogonal by Löwdin's method, and our own script averages over energy, so counts and shares are approximate.", "A shell's centre is the mean energy of the middle 80% of its filled states, over all its element's atoms, and its marks are the means around their 10% and 90% points. Its count includes its share of the bonds, so a formally empty shell has one too.", "In our tests against measurement (in arXiv:1505.05245 and arXiv:2007.11150), r²SCAN put the d states of Zn and Cd 1.6 to 3.2 eV too high.", "Energies are from the Fermi level, and states are counted down to −12 eV, or −17 for La 5d, Zn 3d and Si 3p. A shell may have gaps between its marks, so its centre is a mean and needn't be a level. Weight in a distant band can pull a mark far out, and the centre too.", "Densities of states are of both spins, and are converged to about 5%, except beside narrow peaks and in dips. Those at the Fermi level are averaged over about 0.1 eV, so beside a steep edge they take in its tail.", "The rest of the states lies in shells that aren't named, such as most elements' outer s, or in no orbital, as between the atoms. Most metals' empty p shells aren't projected on, so their neighbours' counts and shares take in part of that weight.", "The empty d shell of Ca is projected on for the shares, and not for the counts.", "The d shells of Ca and La are wide enough to take in part of the neighbours' states, so their weight in the filled states and at the Fermi level can be too high.", "The f shell of La is empty in the free atom, so its count is mixed in from other states, and its weight in the filled states and at the Fermi level depends much on the projection."], "structure": {"cell": {"a": 4.162, "c": 35.574}, "sites": [["Ca", "6c", 0, 0, 0.119], ["La", "3a", 0, 0, 0], ["Zn", "6c", 0, 0, 0.3946], ["Si", "6c", 0, 0, 0.2724]], "relaxed_in": "r²SCAN+rVV10", "starting_structure": "a calculated one from the Alexandria database"}, "values": {"filled_shells": {"La 5d": {"electrons_per_atom": 2.4, "centre_eV": -2.26, "lower_mark_eV": -7.4, "upper_mark_eV": -0.3}, "La 4f": {"electrons_per_atom": 0.1, "centre_eV": -1.83, "lower_mark_eV": -5.7, "upper_mark_eV": -0.3}, "Zn 3d": {"electrons_per_atom": 9.9, "centre_eV": -7.7, "lower_mark_eV": -8.1, "upper_mark_eV": -7.3}, "Si 3p": {"electrons_per_atom": 3.9, "centre_eV": -2.49, "lower_mark_eV": -5.6, "upper_mark_eV": -1.0}}, "states_at_the_fermi_level_per_eV_per_atom": 0.53, "mean_states_per_eV_per_atom_in_ranges_from_the_fermi_level": {"−1.5 to 0 eV": 0.47, "−0.3 to 0 eV": 0.47, "0 to 0.3 eV": 0.41, "0 to 1.5 eV": 0.59}, "shares_at_the_fermi_level_percent": {"Ca 3d": 35, "La 5d": 30, "Si 3p": 6, "La 4f": 2, "Zn 3d": 1, "the rest": 26}, "states_at_the_fermi_level_per_eV_per_atom_of_its_element": {"Ca 3d": 0.64, "La 5d": 1.1, "La 4f": 0.071, "Zn 3d": 0.01, "Si 3p": 0.12}}, "ground_state": {"method": "r²SCAN+rVV10", "program": "our DFT code", "energy_above_hull_meV_per_atom": 53, "magnetic_order": "none"}, "notes_on_the_results": {"notes": ["Within 1.5 eV of the Fermi level the density of states, per eV and atom and averaged over about 0.1 eV, is highest (0.83) at +1.45 eV. Within 1.5 eV of the Fermi level it is lowest (0.26) at −1.10 eV."]}, "run_times": {"this_property": ["Our DFT code, r²SCAN+rVV10 single point with density of states, 2 runs (7 atoms, 10×10×10 k-mesh, 18×18×18 k-mesh for the density of states): 20 to 25 s each on 16 vCPUs (AMD EPYC).", "Of these, the runs added for the analysis of the shells used 5.3 vCPU-minutes.", "Of these, the runs added for the analysis of the Fermi level used 6.7 vCPU-minutes."]}}